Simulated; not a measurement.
{"formula": "BaGeTeO6", "space_group": "P-6c2", "property": "band gap", "method": {"name": "HSE06, without phonons or spin–orbit coupling, but for the values that name the coupling", "program": "dft"}, "notes": ["The change that spin–orbit coupling makes to the gap is from HSE06 made self-consistent with it."], "structure": {"cell": {"a": 5.109, "c": 11.666}, "sites": [["Ba", "2b", 0, 0, 0.25], ["Ge", "2c", "1/3", "2/3", 0], ["Te", "2e", "2/3", "1/3", 0], ["O", "12l", 0.0039, 0.3885, 0.093]], "relaxed_in": "r²SCAN", "starting_structure": "a calculated one from the Open Quantum Materials Database"}, "values": {"band_gap_eV": 4.95, "gap_type": "indirect", "valence_top_at": "K", "conduction_bottom_at": "Γ", "least_direct_gap_eV": 5.26, "least_direct_gap_at": "Γ", "band_gap_with_spin_orbit_eV": 4.95, "least_direct_gap_with_spin_orbit_eV": 5.25}, "ground_state": {"method": "r²SCAN", "program": "dft", "energy_above_hull_meV_per_atom": 0, "band_gap_eV": 3.86, "band_gap_with_spin_orbit_eV": 3.87, "magnetic_order": "none"}, "notes_on_the_results": {"on_the_method": {"known_error": "In our tests on crystals other than halides to which it gave 4 to 6 eV, HSE06 missed 14 measured band gaps by 0.4 eV on average, nearly always too narrow, and 28 edges of absorption by as much, either way."}}, "run_times": {"this_property": ["HSE06 single point with band energies (18 atoms, 32 k-points, bands at 1 k-point): 53 s on 16 vCPUs (Intel Xeon).", "HSE06+SOC single point with band energies (18 atoms, 32 k-points, bands at 1 k-point): 2.0 min on 32 vCPUs (AMD EPYC).", "Together these used 80 vCPU-minutes."]}}